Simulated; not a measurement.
{"material": "amorphous SiO₂/largely crystalline HfO₂ with an oxide layer of 75% Mo and 25% Sc", "family": "dipole layers between amorphous silica and largely crystalline hafnia", "design": {"dopant": "Sc", "codopant": "Mo", "share": 75}, "added_cations_1e14_per_cm2": {"Mo": 5.44, "Sc": 1.81}, "method": "Learned potentials made this structure. NEP89 quenched the two films, and PET-MAD relaxed them, and then, with every mass set to 25 u, melted the middle of the stack at 5000 K, held it at 3200 K for 4.5 ps, cooled it to 1400 K in 9 ps and then to 100 K, and relaxed it. r²SCAN at 500 eV (PAW, Γ point, dipole correction) then relaxed it for up to 12 steps, towards 0.12 eV/Å. Atoms tagged 0 stayed where the potentials put them, and those tagged 2 moved as one body. The undoped stacks' and crystalline oxides' values were calculated beforehand in the DFT code, with the same PAW files. A threshold shift is the vacuum step of a blank, which is the same stack with a layer of HfO₂, less this stack's.", "check_against_measurements": "This method missed its check: for six elements, differences between mean shifts were 0.32 V off, where 0.25 was allowed and predicting no change gives 0.44. That supports a large change's direction, and not its size. The other quantities are unchecked. No measured shift was compared for Mo. Measured with Sc alone, in other stacks: −0.05 V for a whole film of its oxide, with fixed charge taken out (Adachi et al., ECS Transactions 11(4), 157, 2007).", "limits": "There is no silicon channel, gate metal or fixed charge, and the layer was put at the interface by hand. The potentials have no explicit long-range electrostatics. PET-MAD's energies favour large dipoles more than r²SCAN's do, so it probably exaggerates differences between layers. The slab's free faces can set its gap. The melt's height is fixed by an assumed volume for each oxide, which the added thickness mostly repeats.", "note": "This is one small glass. Its step scatters from glass to glass by 0.6 to 1.2 V, depending on the layer, so only the mean of many is a prediction. A state's shares are as the DFT code divides it among the atoms, and another division would give other shares.", "zero_of_the_shifts": "The blank only adds HfO₂ to HfO₂, which should shift nothing, yet its vacuum step lies 0.26 ± 0.05 V from that of the stack with no layer, for an unknown cause. So the zero of these shifts is unsure by about that much, and those from the blank were mostly more negative than the measured ones. This layer's mean shift is negative from the blank and positive from the stack with no layer, so the calculation doesn't show which way it moves a threshold.", "threshold_shift_of_all_cells_V": {"mean": -0.142, "standard_error": 0.07, "cells": 127, "mean_from_the_stack_with_no_layer": 0.121}, "r2SCAN": {"vacuum_step_hafnia_less_silica_eV": -1.205, "slab_gap_eV": 1.81, "highest_filled_state_shares": {"Si": 0.0, "O": 0.95, "Hf": 0.04, "Mo": 0.01, "Sc": 0.01}, "lowest_empty_state_shares": {"Si": 0.01, "O": 0.38, "Hf": 0.02, "Mo": 0.59, "Sc": 0.0}, "threshold_shift_V": -0.636, "largest_force_left_eV_per_angstrom": 0.076, "dopants": {"Mo": {"effective_coordination_number": 4.0, "oxygen_bond_angstrom": 1.797, "share_of_its_oxygens_on_Si": 0.24, "share_of_its_oxygens_on_Hf": 0.4}, "Sc": {"effective_coordination_number": 5.88, "oxygen_bond_angstrom": 2.125, "share_of_its_oxygens_on_Si": 0.0, "share_of_its_oxygens_on_Hf": 0.92}}, "Si_O_Si_bridges": 45, "oxygens_on_one_Si": 6, "O_O_bonds": 0}, "structure_from_the_learned_potentials": {"cell_angstrom": [10.5, 10.5, 30.0], "elements": "Si O O O O Si Si O O O Si O Si O O Si Si O Si Si O O O O O O O Si O O Si O O O O O O O Si O Si Si O O Si O Si O O O O Si O O O O Si O O O Si O O Si O O Si O O Si Si Si O O O O Hf O O Hf Hf O O O O O Hf O O O O O Hf O O O Hf O O O O O O Hf O O Hf Hf Hf O O O O O Hf O O Hf Hf Hf O O Hf O O Hf O O O O Hf Hf O O Hf O Hf O Hf Hf O Hf Hf O Mo Sc Mo O O O O O Mo O O O O O O O O O Mo Sc O O O Mo Mo O O O O", "tags": "11111010010010001101010101001101001111001001101010010010000111100101101111211121121112111212112221221111212212122111111222222121212211222212222211111111111111111111111111111", "positions_angstrom": [[9.547, 2.637, 12.078], [7.018, 9.308, 11.852], [1.712, 8.347, 11.008], [6.06, 1.202, 15.625], [8.949, 4.006, 12.735], [1.683, 9.349, 5.751], [9.154, 6.818, 9.452], [3.358, 4.165, 8.346], [4.925, 0.256, 5.508], [8.308, 8.07, 9.94], [9.61, 0.079, 5.935], [5.833, 0.377, 7.975], [0.655, 0.718, 13.587], [0.012, 7.313, 8.627], [5.95, 8.423, 5.179], [5.747, 9.278, 8.245], [7.729, 1.69, 9.662], [9.726, 1.386, 13.102], [7.364, 8.308, 6.023], [4.954, 1.973, 10.617], [2.105, 6.207, 7.594], [0.623, 5.415, 12.424], [8.967, 1.576, 5.757], [6.959, 3.445, 17.494], [4.511, 8.769, 7.3], [5.57, 8.914, 9.747], [7.072, 8.589, 7.606], [4.584, 9.181, 5.706], [6.225, 2.242, 9.689], [2.972, 8.276, 14.694], [1.116, 0.447, 8.056], [5.141, 3.146, 11.713], [8.209, 4.13, 6.447], [3.106, 8.949, 5.028], [8.866, 6.474, 13.482], [2.806, 4.02, 12.057], [8.536, 2.273, 10.905], [5.066, 0.536, 11.35], [8.014, 2.541, 6.679], [8.266, 6.064, 8.348], [8.292, 9.401, 10.804], [0.682, 6.831, 7.222], [0.907, 7.991, 6.144], [9.807, 9.545, 11.374], [5.499, 9.493, 11.247], [1.533, 2.036, 8.041], [4.159, 3.683, 12.851], [8.243, 2.182, 8.251], [1.509, 4.94, 9.932], [2.145, 10.183, 7.063], [6.48, 2.259, 6.271], [0.898, 9.756, 11.034], [10.131, 0.107, 7.493], [10.202, 5.732, 6.566], [3.982, 2.538, 13.961], [7.892, 6.78, 5.854], [8.597, 5.654, 6.798], [3.987, 2.076, 7.081], [8.492, 9.428, 5.615], [9.246, 5.9, 10.798], [1.381, 4.355, 11.442], [3.439, 6.611, 9.902], [7.903, 0.092, 9.788], [5.31, 1.259, 6.712], [0.48, 10.253, 5.057], [3.597, 2.004, 9.724], [3.064, 2.584, 8.279], [1.136, 10.438, 9.589], [4.25, 8.602, 11.731], [2.675, 5.5, 8.914], [3.111, 7.558, 11.22], [9.508, 5.49, 12.352], [1.38, 2.037, 14.218], [3.219, 9.029, 17.328], [1.968, 9.377, 23.158], [3.717, 8.038, 21.217], [5.407, 1.273, 20.745], [6.942, 7.81, 20.697], [8.967, 9.377, 23.157], [5.238, 6.658, 20.625], [0.216, 4.264, 19.835], [3.718, 9.051, 24.971], [1.744, 3.136, 19.433], [0.183, 2.933, 21.367], [0.674, 10.013, 14.678], [1.964, 1.405, 22.957], [10.349, 7.316, 18.162], [0.225, 5.789, 21.3], [5.999, 5.432, 18.89], [5.467, 4.126, 23.157], [5.468, 10.008, 19.744], [8.968, 4.129, 23.16], [7.474, 4.142, 19.422], [3.597, 0.261, 21.384], [3.717, 1.358, 24.911], [0.216, 6.61, 24.922], [3.719, 10.49, 23.441], [2.29, 4.525, 15.024], [7.218, 6.609, 24.917], [1.968, 4.129, 23.156], [9.319, 8.212, 19.705], [0.295, 0.386, 21.3], [1.958, 2.51, 16.895], [3.41, 2.647, 18.382], [0.22, 3.799, 24.97], [7.163, 10.397, 17.796], [5.467, 7.905, 24.547], [0.216, 10.492, 23.442], [5.327, 4.827, 17.03], [7.216, 3.8, 24.972], [1.24, 5.822, 18.816], [0.216, 9.053, 24.97], [8.965, 1.406, 22.96], [0.854, 0.132, 17.174], [2.844, 6.774, 17.739], [1.428, 0.198, 12.238], [4.354, 3.151, 16.45], [9.147, 1.613, 20.882], [8.688, 6.781, 20.914], [8.967, 7.906, 24.548], [8.968, 6.657, 22.963], [3.719, 6.609, 24.919], [5.467, 2.654, 24.546], [5.465, 1.404, 22.961], [0.217, 1.359, 24.913], [1.988, 1.591, 20.854], [7.216, 9.05, 24.971], [4.125, 6.351, 16.052], [5.465, 6.652, 22.964], [6.76, 5.6, 15.653], [8.967, 2.654, 24.546], [1.966, 7.906, 24.551], [7.463, 0.198, 21.296], [7.075, 2.571, 20.567], [0.218, 5.244, 23.448], [5.468, 9.376, 23.155], [3.718, 5.243, 23.446], [7.218, 1.358, 24.918], [2.16, 6.827, 20.902], [7.218, 5.241, 23.445], [1.966, 6.657, 22.966], [1.968, 2.654, 24.543], [7.219, 10.492, 23.444], [3.717, 3.8, 24.971], [9.636, 0.154, 17.448], [7.431, 9.501, 19.704], [4.076, 6.711, 14.15], [3.575, 4.833, 18.094], [3.979, 2.633, 20.432], [7.624, 8.214, 15.377], [5.333, 1.696, 18.419], [2.652, 0.762, 19.095], [2.255, 9.48, 15.856], [4.717, 5.013, 13.633], [8.741, 1.462, 16.576], [5.474, 7.553, 13.865], [9.296, 6.363, 16.562], [4.294, 7.362, 18.955], [9.264, 0.38, 19.201], [9.05, 5.615, 19.25], [1.225, 7.655, 16.74], [3.632, 5.469, 21.224], [6.69, 1.495, 17.136], [3.512, 9.408, 19.575], [1.697, 8.126, 19.394], [3.084, 0.432, 15.52], [0.478, 3.009, 11.397], [8.146, 6.639, 15.232], [2.642, 2.884, 15.292], [9.322, 8.95, 17.184], [3.018, 6.67, 12.596], [9.228, 3.044, 19.278], [7.223, 5.318, 21.237]]}, "structure_after_r2SCAN": {"cell_angstrom": [10.5, 10.5, 30.0], "elements": "Si O O O O Si Si O O O Si O Si O O Si Si O Si Si O O O O O O O Si O O Si O O O O O O O Si O Si Si O O Si O Si O O O O Si O O O O Si O O O Si O O Si O O Si O O Si Si Si O O O O Hf O O Hf Hf O O O O O Hf O O O O O Hf O O O Hf O O O O O O Hf O O Hf Hf Hf O O O O O Hf O O Hf Hf Hf O O Hf O O Hf O O O O Hf Hf O O Hf O Hf O Hf Hf O Hf Hf O Mo Sc Mo O O O O O Mo O O O O O O O O O Mo Sc O O O Mo Mo O O O O", "tags": "11111010010010001101010101001101001111001001101010010010000111100101101111211121121112111212112221221111212212122111111222222121212211222212222211111111111111111111111111111", "positions_angstrom": [[9.528, 2.635, 12.068], [7.007, 9.298, 11.851], [1.691, 8.351, 10.997], [5.976, 1.171, 15.6], [8.937, 4.001, 12.734], [1.683, 9.349, 5.751], [9.152, 6.819, 9.449], [3.358, 4.165, 8.346], [4.925, 0.256, 5.508], [8.309, 8.071, 9.941], [9.61, 0.079, 5.935], [5.833, 0.377, 7.975], [0.612, 0.716, 13.579], [0.012, 7.313, 8.627], [5.95, 8.423, 5.179], [5.747, 9.278, 8.245], [7.713, 1.694, 9.657], [9.686, 1.374, 13.081], [7.364, 8.308, 6.023], [4.947, 1.974, 10.619], [2.105, 6.207, 7.594], [0.602, 5.413, 12.413], [8.967, 1.576, 5.757], [6.898, 3.446, 17.472], [4.511, 8.769, 7.3], [5.571, 8.907, 9.745], [7.072, 8.589, 7.606], [4.584, 9.181, 5.706], [6.213, 2.251, 9.686], [2.925, 8.284, 14.666], [1.116, 0.447, 8.056], [5.121, 3.135, 11.726], [8.209, 4.13, 6.447], [3.106, 8.949, 5.028], [8.829, 6.473, 13.446], [2.792, 4.037, 12.025], [8.525, 2.29, 10.887], [5.065, 0.532, 11.339], [8.014, 2.541, 6.679], [8.266, 6.064, 8.348], [8.281, 9.403, 10.805], [0.682, 6.831, 7.222], [0.907, 7.991, 6.144], [9.796, 9.558, 11.364], [5.492, 9.488, 11.245], [1.533, 2.036, 8.041], [4.124, 3.687, 12.846], [8.243, 2.182, 8.251], [1.491, 4.939, 9.913], [2.145, 10.183, 7.063], [6.48, 2.259, 6.271], [0.887, 9.764, 11.032], [10.131, 0.107, 7.493], [10.202, 5.732, 6.566], [3.917, 2.549, 13.955], [7.892, 6.78, 5.854], [8.597, 5.654, 6.798], [3.987, 2.076, 7.081], [8.492, 9.428, 5.615], [9.235, 5.884, 10.781], [1.357, 4.359, 11.425], [3.429, 6.605, 9.91], [7.879, 0.097, 9.797], [5.31, 1.259, 6.712], [0.48, 10.253, 5.057], [3.592, 2.004, 9.723], [3.064, 2.584, 8.279], [1.137, 10.447, 9.59], [4.229, 8.611, 11.715], [2.675, 5.5, 8.914], [3.088, 7.565, 11.217], [9.488, 5.482, 12.335], [1.315, 2.043, 14.219], [3.17, 9.03, 17.302], [1.934, 9.41, 23.134], [3.694, 8.063, 21.191], [5.372, 1.286, 20.727], [6.912, 7.822, 20.648], [8.933, 9.41, 23.132], [5.22, 6.668, 20.582], [0.179, 4.281, 19.798], [3.685, 9.084, 24.946], [1.728, 3.17, 19.443], [0.13, 2.959, 21.341], [0.605, 10.01, 14.663], [1.93, 1.437, 22.932], [10.281, 7.314, 18.121], [0.197, 5.81, 21.263], [5.978, 5.462, 18.841], [5.434, 4.158, 23.132], [5.429, 10.016, 19.728], [8.934, 4.162, 23.136], [7.437, 4.155, 19.382], [3.554, 0.287, 21.354], [3.683, 1.391, 24.886], [0.182, 6.643, 24.897], [3.685, 10.523, 23.416], [2.225, 4.534, 15.009], [7.184, 6.642, 24.892], [1.935, 4.162, 23.131], [9.308, 8.219, 19.691], [0.255, 0.401, 21.267], [1.9, 2.54, 16.892], [3.366, 2.657, 18.364], [0.186, 3.832, 24.946], [7.118, 10.394, 17.758], [5.433, 7.937, 24.522], [0.183, 10.525, 23.417], [5.288, 4.838, 16.996], [7.182, 3.832, 24.948], [1.157, 5.808, 18.701], [0.183, 9.085, 24.945], [8.931, 1.438, 22.936], [0.755, 0.143, 17.158], [2.788, 6.782, 17.726], [1.41, 0.203, 12.243], [4.296, 3.17, 16.42], [9.104, 1.632, 20.855], [8.66, 6.793, 20.883], [8.933, 7.938, 24.523], [8.935, 6.689, 22.938], [3.685, 6.642, 24.894], [5.433, 2.686, 24.522], [5.431, 1.437, 22.936], [0.183, 1.392, 24.889], [1.937, 1.612, 20.834], [7.182, 9.083, 24.947], [4.072, 6.376, 16.03], [5.431, 6.685, 22.939], [6.706, 5.606, 15.606], [8.934, 2.686, 24.522], [1.933, 7.939, 24.526], [7.426, 0.221, 21.267], [7.028, 2.591, 20.528], [0.184, 5.277, 23.423], [5.435, 9.408, 23.13], [3.684, 5.275, 23.421], [7.184, 1.391, 24.893], [2.152, 6.852, 20.899], [7.184, 5.274, 23.42], [1.932, 6.689, 22.941], [1.934, 2.687, 24.518], [7.185, 10.525, 23.419], [3.683, 3.833, 24.946], [9.539, 0.158, 17.41], [7.387, 9.515, 19.674], [4.033, 6.724, 14.144], [3.548, 4.855, 18.072], [3.966, 2.655, 20.395], [7.595, 8.22, 15.324], [5.273, 1.671, 18.373], [2.601, 0.781, 19.07], [2.183, 9.464, 15.841], [4.668, 5.021, 13.622], [8.666, 1.488, 16.539], [5.434, 7.558, 13.841], [9.257, 6.357, 16.499], [4.251, 7.369, 18.93], [9.199, 0.4, 19.167], [9.003, 5.639, 19.209], [1.169, 7.688, 16.709], [3.607, 5.493, 21.199], [6.626, 1.488, 17.098], [3.473, 9.427, 19.544], [1.681, 8.093, 19.354], [2.98, 0.439, 15.526], [0.464, 3.007, 11.395], [8.1, 6.637, 15.184], [2.582, 2.895, 15.284], [9.24, 8.941, 17.168], [2.972, 6.686, 12.591], [9.191, 3.058, 19.252], [7.19, 5.336, 21.202]]}, "run_times": ["melt and quench of 2 cells with the learned potential PET-MAD, 64 runs (173 atoms): 3,276 to 6,754 s each on 4 vCPUs (AMD EPYC).", "r²SCAN relaxation, 128 runs (173 atoms): 110 to 1,056 s each on 16 vCPUs (AMD EPYC, Intel Xeon).", "HSE06 single point, 4 runs (173 atoms): 512 to 878 s each on 16 vCPUs (AMD EPYC, Intel Xeon)."]}